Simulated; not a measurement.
{"title": "Co-reactant's ligand exchange, on β-Si₃N₄(0001) with 6.0 NH₂ and 6.0 NH per nm²: first BCl₃ binds at N–H and loses Cl as HCl; and in this step NH₃ replaces the grafted group's Cl with NH₂, releasing HCl, helped by one NH₃ from the gas, which leaves bound to the hydrogen halide", "sort": "co-reactant's ligand exchange", "process": "Steps of this sort occur in a co-reactant's half-cycle of atomic layer deposition. These molecules and this surface are one of many combinations that were calculated for comparison, and need not be a working process.", "equation": "N–BCl₂* + NH₃ + NH₃ → N–BCl(NH₂)* + NH₃·HCl", "notation": "A star marks what is bound to the surface. The atoms before a grafted atom count the surface's hydrogens that its ligands have taken, and it may be bonded to more. Energies from the gas include the helping molecule's own adsorption.", "surface": "β-Si₃N₄(0001) with 6.0 NH₂ and 6.0 NH per nm², carrying the product of N–H* + BCl₃ → N–BCl₂* + HCl. Its B atom is bonded to one NH of the face's own", "molecules": ["BCl₃, boron trichloride", "NH₃, ammonia"], "series": [{"series": "on β-Si₃N₄(0001) with 6.0 NH₂ and 6.0 NH per nm²: first MCl₃ binds at N–H and loses Cl as HCl; and in this step NH₃ replaces the grafted group's Cl with NH₂, releasing HCl, helped by one NH₃ from the gas, which leaves bound to the hydrogen halide", "what_changes": "the central atom M", "here": "B"}, {"series": "on β-Si₃N₄(0001) with 6.0 NH₂ and 6.0 NH per nm²: first BCl₃ binds at N–H and loses Cl as HCl; and in this step NH₃ replaces the grafted group's Cl with NH₂, releasing HCl, with or without a helper, whose own adsorption counts in energies from the gas", "what_changes": "the helping molecule", "here": "one NH₃ from the gas, which leaves bound to the hydrogen halide"}], "method": {"slab": "The slab was cut from the bulk crystal, with five atomic planes. Its lowest layers are held at the bulk's places, and their cut bonds are capped with H. Its top was annealed with the learned potential PET-MAD-S 1.6, and r²SCAN+rVV10 then chose among several forms. The cell has r²SCAN+rVV10's own lattice constants. The crystal's own narrow channels run straight through the slab, to its held back. For this record DFT relaxed all but the 60 held atoms of the slab's 161 (BSi₄₅N₆₉H₄₄Cl₂), in a periodic cell of 13.16 by 13.16 Å at 120° (1.50 nm²) that is 27.5 Å high.", "dft": "Plane-wave PAW DFT in our DFT code, with a cutoff of 510 eV (around which the plane waves fade out), the Γ point alone, Gaussian smearing of 0.01 eV and a dipole correction. Each gas is one molecule in a box, at the same cutoff. Structures were converged on r²SCAN+rVV10's own forces, to 0.03 eV/Å unless a doubt says otherwise, by our optimiser, in which a learned potential only chooses the next point. Each energy is then a single point with a search for lower electronic states, magnetic ones included. The values in HSE06-D3(BJ), rev-vdW-DF2, RPBE and ωB97M-V are such single points on r²SCAN+rVV10's structures, and not those methods' own minima or saddles. RPBE has no dispersion term, so can put a state that dispersion binds, as it does a large adsorbed molecule, far too high.", "search": "Paths were searched with the potential PET-MAD (PET-MAD-S 1.6, learned from r²SCAN without spin), with D3(BJ) added. From 2 choices of reacting atoms it relaxed 224 poses with the bonds half made, tried to climb from 33 of them to saddles, and drove the bonds from 20 other starts, and found 47 paths, repeats included. A second learned potential made 166 further searches for saddles and relaxed 200 poses of the adsorbed gas. 9 of the lowest paths were then tried in DFT. The record gives one that runs downhill from the gas if there is one, and otherwise the lowest, preferring those without side reactions. Each saddle has a negative curvature in DFT, and was followed down on both sides. A lower path, or another reaction altogether, may exist. Any barrier between the gas and the path's start wasn't searched for in DFT.", "clusters": "A value “on a cluster” is the slab's in ωB97M-V, plus the named method's less ωB97M-V's on H8BCl2N3, which is cut from each structure around the reacting atoms, with H on its 1 cut bonds. A gas is its own cluster. Those runs are our DFT code's, all-electron and scalar-relativistic, with the functionals in x2c-TZVPPall with added diffuse functions, and with no counterpoise correction. CCSD(T) is on restricted Hartree–Fock orbitals, with a frozen core and frozen natural orbitals, in x2c-TZVPPall, and MP2 adds the step to x2c-QZVPPall with diffuse functions, without extrapolating. Whatever the cluster leaves out, such as most of a molecule's binding by dispersion, stays the hybrid's. As a test of the cut, the change from r²SCAN+rVV10 to ωB97M-V in the barrier differs by 0.01 eV between cluster and slab, or 3% of that value.", "zero_point_terms": "They are harmonic, from the vibrations of 13 atoms at and around the reacting bonds, with all the others held. Each is for r²SCAN+rVV10's own states, and needn't suit a method whose value is between others.", "warnings": "The optimiser's points go through the program's interface for dynamics, which can warn of a trajectory's energy whenever the search jumps to an unrelated structure. A real change of electronic state at a given structure shows against its single point, and is then listed as a doubt."}, "known_errors": ["This sort of step missed our check against measurements. Against 4 measured apparent activation energies, of silanes with silica's OH and of water with Al–CH₃, with zero-point terms added, r²SCAN+rVV10 was off by 0.27 eV on average (31% of their mean size), and too low in 2. On the same structures the error was 0.26 eV (30%) in HSE06-D3(BJ), 0.28 eV (33%) in rev-vdW-DF2, 0.48 eV (56%) in RPBE. Of 5 differences over 0.3 eV between those cases, r²SCAN+rVV10 had the right sign in 3, and was off by 0.45 eV (55%) on average. One reference was measured in supercritical CO₂, and one is our slope through two measured rates. No barrier of a metal precursor, or on a nitride, was checked. As a rough test of energies, one molecule's ligand exchanges in r²SCAN+rVV10 released this share of a whole cycle's measured heat, which includes the film's condensation: 72% for Al₂O₃.", "In 97 random steps of this kind, searched with one potential, a second search with twice the tries found a path more than 0.1 eV lower, or one with no barrier, in 16, where barriers averaged 0.9 eV. Three slower ones hadn't ended, and neither search can find a mechanism that wasn't among its routes.", "On our structures, mostly of non-metals, VASP's single points repeated 133 of r²SCAN+rVV10's barriers to 0.008 eV on average (1% of their mean size), and 159 reaction energies to 0.012 eV (1%). A finer k-mesh moved such values by under 0.01 eV on average (under 1%), and by 0.17 eV at most.", "Energies are electronic ones, extrapolated to no smearing, with no zero-point, thermal or entropy terms and no spin–orbit coupling. They hold for this slab and coverage, and the slab's size wasn't varied for this case."], "reacting_bonds": {"site_and_mechanism": "at the grafted B, with NH₃ taking the proton", "bonds_to_form": ["B159–N162"], "bonds_to_break": ["N162–H163", "B159–Cl160"], "pairs_that_the_search_drew_together": ["H163–N166", "H163–Cl160"]}, "outcome": "One saddle was found on the path. The path's largest rise is from the path's end to the products apart.", "values": [{"quantity": "barrier", "definition": "The energy of the saddle less that of the path's start.", "eV": {"r²SCAN+rVV10": 0.43, "CCSD(T) on a cluster": 0.63, "HSE06-D3(BJ)": 0.48, "rev-vdW-DF2": 0.41, "RPBE": 0.42, "ωB97M-V": 0.58}, "agreement": "The slab's 4 methods with dispersion span 0.17 eV, or 40% of r²SCAN+rVV10's value.", "zero_point_term_to_add_eV": {"r²SCAN+rVV10": -0.12}}, {"quantity": "saddle's energy from the gas", "definition": "The energy of the saddle less that of the reactants apart. It's negative where the saddle lies below the gas's level.", "eV": {"r²SCAN+rVV10": -0.96, "CCSD(T) on a cluster": -0.68, "HSE06-D3(BJ)": -0.88, "rev-vdW-DF2": -0.84, "RPBE": -0.13, "ωB97M-V": -0.76}, "agreement": "The slab's 4 methods with dispersion agree on the sign, and span 0.20 eV, or 21% of r²SCAN+rVV10's value. RPBE, without dispersion, has the same sign as r²SCAN+rVV10.", "zero_point_term_to_add_eV": {"r²SCAN+rVV10": 0.13}}, {"quantity": "reverse barrier", "definition": "The energy of the saddle less that of the path's end.", "eV": {"r²SCAN+rVV10": 0.59, "CCSD(T) on a cluster": 0.63, "HSE06-D3(BJ)": 0.63, "rev-vdW-DF2": 0.56, "RPBE": 0.41, "ωB97M-V": 0.63}, "agreement": "The slab's 4 methods with dispersion span 0.07 eV, or 12% of r²SCAN+rVV10's value.", "zero_point_term_to_add_eV": {"r²SCAN+rVV10": -0.12}}, {"quantity": "largest rise", "definition": "Each method's own largest rise from one state to a later one, between the reactants and the products, among the states that it calculated. In r²SCAN+rVV10 it's from the path's end to the products apart.", "eV": {"r²SCAN+rVV10": 1.01, "CCSD(T) on a cluster": 0.93, "HSE06-D3(BJ)": 1.03, "rev-vdW-DF2": 0.91, "RPBE": 0.42, "ωB97M-V": 0.96}, "agreement": "The slab's 4 methods with dispersion span 0.12 eV, or 12% of r²SCAN+rVV10's value.", "zero_point_term_to_add_eV": {"r²SCAN+rVV10": -0.18}}, {"quantity": "adsorption energy", "definition": "The energy of the path's start less that of the reactants apart. It's negative where the gas binds. In that state B159–N162 formed already, though none of the step's bonds has parted. Only places near the reacting sites were searched.", "eV": {"r²SCAN+rVV10": -1.39, "CCSD(T) on a cluster": -1.31, "HSE06-D3(BJ)": -1.36, "rev-vdW-DF2": -1.25, "RPBE": -0.55, "ωB97M-V": -1.34}, "agreement": "The slab's 4 methods with dispersion agree on the sign, and span 0.14 eV, or 10% of r²SCAN+rVV10's value. RPBE, without dispersion, has the same sign as r²SCAN+rVV10.", "zero_point_term_to_add_eV": {"r²SCAN+rVV10": 0.25}}, {"quantity": "reaction energy", "definition": "The energy of the products apart less that of the reactants apart. It's negative where the step releases energy. The surface after was relaxed from this path's end, and may not be in its lowest form.", "eV": {"r²SCAN+rVV10": -0.54, "CCSD(T) on a cluster": -0.38, "HSE06-D3(BJ)": -0.48, "rev-vdW-DF2": -0.49, "RPBE": -0.34, "ωB97M-V": -0.44}, "agreement": "The slab's 4 methods with dispersion agree on the sign, and span 0.10 eV, or 19% of r²SCAN+rVV10's value. RPBE, without dispersion, has the same sign as r²SCAN+rVV10.", "zero_point_term_to_add_eV": {"r²SCAN+rVV10": 0.07}}, {"quantity": "reaction energy before anything leaves", "definition": "The energy of the path's end less that of the reactants apart.", "eV": {"r²SCAN+rVV10": -1.55, "CCSD(T) on a cluster": -1.3, "HSE06-D3(BJ)": -1.51, "rev-vdW-DF2": -1.4, "RPBE": -0.54, "ωB97M-V": -1.4}, "agreement": "The slab's 4 methods with dispersion agree on the sign, and span 0.15 eV, or 10% of r²SCAN+rVV10's value. RPBE, without dispersion, has the same sign as r²SCAN+rVV10.", "zero_point_term_to_add_eV": {"r²SCAN+rVV10": 0.25}}, {"quantity": "desorption energy of what leaves", "definition": "The energy of the products apart less that of the path's end. It includes the surface's relaxation afterwards, and no barrier to it was searched for.", "eV": {"r²SCAN+rVV10": 1.01, "CCSD(T) on a cluster": 0.92, "HSE06-D3(BJ)": 1.03, "rev-vdW-DF2": 0.91, "RPBE": 0.2, "ωB97M-V": 0.96}, "agreement": "The slab's 4 methods with dispersion agree on the sign, and span 0.12 eV, or 12% of r²SCAN+rVV10's value. RPBE, without dispersion, has the same sign as r²SCAN+rVV10.", "zero_point_term_to_add_eV": {"r²SCAN+rVV10": -0.18}}], "rate_constants": {"about": "log₁₀ of rates in s⁻¹ over one saddle at one site, by harmonic transition-state theory. Each takes its method's energies, and r²SCAN+rVV10's quantum vibrations of the atoms that the zero-point terms cover, with those under 50 cm⁻¹ raised to that. The spread is that of the methods with dispersion. It isn't the whole error, since tunnelling, other paths, anharmonic motion and the other atoms' entropy are left out. None is given where a barrier is too low for the theory, or from a molecule that the method binds by under 3kT. They haven't been checked against measurements, and aren't rates of growth or etching.", "tables": [{"of": "From the path's start over the saddle. The molecule can desorb instead, so this doesn't rank gases by how readily they react. The products lie above this saddle, so the whole step can be far slower.", "rates": [{"celsius": 100, "log10_per_second": {"r²SCAN+rVV10": 8.5, "CCSD(T) on a cluster": 5.7, "HSE06-D3(BJ)": 7.8, "rev-vdW-DF2": 8.7, "RPBE": 8.6, "ωB97M-V": 6.5}, "spread_in_decades": 3.0}, {"celsius": 200, "log10_per_second": {"r²SCAN+rVV10": 9.4, "CCSD(T) on a cluster": 7.2, "HSE06-D3(BJ)": 8.8, "rev-vdW-DF2": 9.6, "RPBE": 9.4, "ωB97M-V": 7.8}, "spread_in_decades": 2.4}, {"celsius": 300, "log10_per_second": {"r²SCAN+rVV10": 10.0, "CCSD(T) on a cluster": 8.2, "HSE06-D3(BJ)": 9.5, "rev-vdW-DF2": 10.1, "RPBE": 10.0, "ωB97M-V": 8.7}, "spread_in_decades": 1.9}, {"celsius": 400, "log10_per_second": {"r²SCAN+rVV10": 10.4, "CCSD(T) on a cluster": 8.8, "HSE06-D3(BJ)": 10.0, "rev-vdW-DF2": 10.5, "RPBE": 10.4, "ωB97M-V": 9.3}, "spread_in_decades": 1.7}]}, {"of": "Backwards from the path's end over the saddle. The molecule can desorb instead, so this doesn't rank gases by how readily they react.", "rates": [{"celsius": 100, "log10_per_second": {"r²SCAN+rVV10": 6.8, "CCSD(T) on a cluster": 6.4, "HSE06-D3(BJ)": 6.3, "rev-vdW-DF2": 7.3, "RPBE": null, "ωB97M-V": 6.2}, "spread_in_decades": 1.1}, {"celsius": 200, "log10_per_second": {"r²SCAN+rVV10": 8.3, "CCSD(T) on a cluster": 7.9, "HSE06-D3(BJ)": 7.8, "rev-vdW-DF2": 8.7, "RPBE": null, "ωB97M-V": 7.8}, "spread_in_decades": 0.9}, {"celsius": 300, "log10_per_second": {"r²SCAN+rVV10": 9.2, "CCSD(T) on a cluster": 8.9, "HSE06-D3(BJ)": 8.9, "rev-vdW-DF2": 9.5, "RPBE": null, "ωB97M-V": 8.9}, "spread_in_decades": 0.6}, {"celsius": 400, "log10_per_second": {"r²SCAN+rVV10": 9.9, "CCSD(T) on a cluster": 9.7, "HSE06-D3(BJ)": 9.6, "rev-vdW-DF2": 10.2, "RPBE": null, "ωB97M-V": 9.6}, "spread_in_decades": 0.6}]}]}, "notes": ["A separate search over sites and conformers found no product of this equation alone that lies more than 0.05 eV below this path's."], "states": {"about": "All of these are r²SCAN+rVV10's, unless a key names another method. An atom's number is its place in the cell, and a bonded neighbour is any atom within about 1.3 times the sum of the covalent radii, which at a saddle can be a mere contact. Energies count from the surface before the step, with any arriving gas far away. An imaginary wavenumber is from DFT's curvature along a direction that the optimiser's model gave, so its size is a lower limit. Stiff vibrations are the harmonic ones above 1300 cm⁻¹, of the atoms around the reacting bonds alone. A slab's gap and edges are those of the whole thin slab at its k-points, surface states and underside included, so they aren't the material's own. Where a molecule has no bound empty level, its LUMO is a state of its box. The dipole is the whole cell's, and is positive where its positive end is on top.", "in_order": [{"state": "the surface before the step", "is": "a minimum", "lengths_Å": {"B159–Cl160": 1.78}, "stiff_vibrations_per_cm": [1317, 1446, 3142], "bonded_neighbours_Å": {"B159": "N134 1.38, Cl160 1.78, Cl161 1.78", "Cl160": "B159 1.78"}, "bader_charges_e": {"B159": 2.17, "Cl160": -0.75}, "gap_eV": {"r²SCAN+rVV10": 4.05, "HSE06-D3(BJ)": 4.58}, "band_edges_from_the_vacuum_eV": {"r²SCAN+rVV10": {"highest_filled": -4.92, "lowest_empty": -0.87}, "HSE06-D3(BJ)": {"highest_filled": -5.51, "lowest_empty": -0.94}}, "dipole_e_Å": 0.21}, {"state": "the first arriving gas", "is": "a molecule of NH₃", "lengths_Å": {"N162–H163": 1.01}, "stiff_vibrations_per_cm": [1669, 1671, 3472, 3592, 3593], "bonded_neighbours_Å": {"N162": "H164 1.01, H163 1.01, H165 1.01", "H163": "N162 1.01"}, "bader_charges_e": {"N162": -1.05, "H163": 0.35}, "homo_lumo_gap_eV": {"r²SCAN+rVV10": 6.23, "HSE06-D3(BJ)": 6.76}}, {"state": "the second arriving gas", "is": "a molecule of NH₃", "stiff_vibrations_per_cm": [1669, 1671, 3472, 3592, 3593], "bonded_neighbours_Å": {"N166": "H168 1.01, H167 1.01, H169 1.01"}, "bader_charges_e": {"N166": -1.05}, "homo_lumo_gap_eV": {"r²SCAN+rVV10": 6.23, "HSE06-D3(BJ)": 6.76}}, {"state": "the path's start", "is": "a minimum", "energy_eV": -1.39, "lengths_Å": {"B159–N162": 1.57, "N162–H163": 1.04, "B159–Cl160": 1.98, "H163–N166": 1.88, "H163–Cl160": 2.86}, "bonded_neighbours_Å": {"B159": "N134 1.46, N162 1.57, Cl161 1.89, Cl160 1.98", "Cl160": "B159 1.98", "N162": "H165 1.03, H164 1.03, H163 1.04, B159 1.57", "H163": "N162 1.04", "N166": "H168 1.01, H167 1.01, H169 1.02"}, "bader_charges_e": {"B159": 2.19, "Cl160": -0.74, "N162": -1.4, "H163": 0.48, "N166": -1.09, "sum over the atoms from the gas": 0.02}, "gap_eV": {"r²SCAN+rVV10": 3.96, "HSE06-D3(BJ)": 4.49}, "dipole_e_Å": 0.43}, {"state": "the saddle", "is": "a saddle", "energy_eV": -0.96, "lengths_Å": {"B159–N162": 1.48, "N162–H163": 1.32, "B159–Cl160": 3.66, "H163–N166": 1.27, "H163–Cl160": 3.09}, "angles_deg": {"H163–N162–B159": 111, "Cl160–B159–N162": 71}, "imaginary_wavenumber_per_cm": 608, "bonded_neighbours_Å": {"B159": "N134 1.38, N162 1.48, Cl161 1.80", "Cl160": "none", "N162": "H165 1.02, H164 1.02, H163 1.32, B159 1.48", "H163": "N166 1.27, N162 1.32", "N166": "H168 1.01, H167 1.01, H169 1.05, H163 1.27"}, "bader_charges_e": {"B159": 2.25, "Cl160": -0.81, "N162": -1.52, "H163": 0.53, "N166": -1.13}, "gap_eV": {"r²SCAN+rVV10": 3.89, "HSE06-D3(BJ)": 4.36}, "dipole_e_Å": 0.6}, {"state": "the path's end", "is": "a minimum", "energy_eV": -1.55, "lengths_Å": {"B159–N162": 1.43, "N162–H163": 1.91, "B159–Cl160": 5.16, "H163–N166": 1.04, "H163–Cl160": 3.76}, "bonded_neighbours_Å": {"B159": "N134 1.40, N162 1.43, Cl161 1.81", "Cl160": "none", "N162": "H164 1.01, H165 1.03, B159 1.43", "H163": "N166 1.04", "N166": "H167 1.01, H163 1.04, H169 1.05, H168 1.08"}, "bader_charges_e": {"B159": 2.25, "Cl160": -0.8, "N162": -1.6, "H163": 0.49, "N166": -1.15}, "gap_eV": {"r²SCAN+rVV10": 3.87, "HSE06-D3(BJ)": 4.35}, "dipole_e_Å": 0.43}, {"state": "the surface after the step", "is": "a minimum", "lengths_Å": {"B159–N162": 1.4}, "stiff_vibrations_per_cm": [1384, 1456, 1645, 3404, 3431, 3669], "bonded_neighbours_Å": {"B159": "N162 1.40, N134 1.41, Cl161 1.83", "N162": "H164 1.00, H165 1.02, B159 1.40"}, "bader_charges_e": {"B159": 2.26, "N162": -1.61}, "gap_eV": {"r²SCAN+rVV10": 3.97, "HSE06-D3(BJ)": 4.51}, "band_edges_from_the_vacuum_eV": {"r²SCAN+rVV10": {"highest_filled": -4.8, "lowest_empty": -0.83}, "HSE06-D3(BJ)": {"highest_filled": -5.4, "lowest_empty": -0.89}}, "dipole_e_Å": 0.3}, {"state": "the leaving gas", "is": "a molecule of NH₄Cl", "lengths_Å": {"H163–N166": 1.57, "H163–Cl160": 1.38}, "stiff_vibrations_per_cm": [1657, 1658, 1707, 3479, 3605, 3606], "bonded_neighbours_Å": {"Cl160": "H163 1.38", "H163": "Cl160 1.38", "N166": "H169 1.01, H168 1.01, H167 1.01"}, "bader_charges_e": {"Cl160": -0.56, "H163": 0.43, "N166": -1.05}, "homo_lumo_gap_eV": {"r²SCAN+rVV10": 6.22, "HSE06-D3(BJ)": 6.55}}]}, "structures": {"about": "Positions in Å of the reacting groups and the atoms that hold them, with the vacuum along +z. The slab is periodic in its plane, so two bonded atoms may be printed a cell apart. The minima and saddles are r²SCAN+rVV10's.", "the path's start": "N134 2.04 8.99 14.45; B159 2.01 9.42 15.84; Cl160 0.20 9.36 16.64; Cl161 3.11 8.32 16.92; N162 2.43 10.90 16.13; H163 2.45 11.05 17.16; H164 3.35 11.15 15.72; H165 1.77 11.57 15.72; N166 2.21 10.84 19.01; H167 2.89 10.14 19.28; H168 2.12 11.50 19.78; H169 1.33 10.35 18.91", "the saddle": "N134 1.94 8.93 14.44; B159 2.35 9.32 15.70; Cl160 -0.95 10.68 16.52; Cl161 2.80 8.09 16.93; N162 2.50 10.72 16.16; H163 2.02 10.88 17.37; H164 3.48 11.03 16.10; H165 2.01 11.35 15.53; N166 1.35 10.99 18.45; H167 1.52 10.23 19.10; H168 1.43 11.88 18.93; H169 0.38 10.90 18.04", "the path's end": "N134 1.90 8.88 14.43; B159 2.51 9.00 15.68; Cl160 -2.08 11.35 15.88; Cl161 2.49 7.55 16.76; N162 3.12 10.16 16.24; H163 1.57 11.13 16.78; H164 3.69 10.01 17.06; H165 3.51 10.90 15.64; N166 0.79 11.82 16.87; H167 0.87 12.33 17.74; H168 0.81 12.47 16.01; H169 -0.15 11.39 16.79"}, "run_times": ["search for the lowest product with the learned potential PET-MAD and D3(BJ), 2 runs (163 to 169 atoms): 447 to 717 s each on 16 vCPUs (Intel Xeon).", "first guesses at the step's saddles with the learned potential PET-MAD and D3(BJ), 2 runs (163 to 169 atoms): 622 to 1,054 s each on 16 vCPUs (AMD EPYC).", "relaxations with a learned potential, and not DFT, 3 runs (161 to 169 atoms): 38 to 51 s each on one shared H100.", "checks of the proposed structures with the learned potential PET-MAD and D3(BJ), 3 runs (163 to 169 atoms): 43 to 635 s each on 8 vCPUs (AMD EPYC).", "r²SCAN+rVV10 relaxation in our DFT code, with the learned potential PET-MAD choosing the steps, 13 runs (159 to 169 atoms): 32 to 118 s each on 16 vCPUs (AMD EPYC, Intel Xeon).", "r²SCAN+rVV10 single point in our DFT code, with a search for lower electronic states, 16 runs (159 to 169 atoms): 38 to 256 s each on 16 vCPUs (AMD EPYC, Intel Xeon, Intel Xeon 6975P-C).", "r²SCAN+rVV10 relaxation of a molecule in our DFT code, with the learned potential PET-MAD choosing the steps, 3 runs (4 to 6 atoms): 14 to 51 s each on 8 vCPUs (AMD EPYC, Intel Xeon).", "r²SCAN+rVV10 single point of a molecule in our DFT code, with a search for lower electronic states, 3 runs (4 to 6 atoms): 14 to 44 s each on 8 vCPUs (AMD EPYC, Intel Xeon).", "search for the step's paths with the learned potential PET-MAD and D3(BJ) (169 atoms): 8,131 s on 16 vCPUs (AMD EPYC).", "searches for saddles and their ends with a learned potential, and not DFT, 3 runs (169 atoms): 42 to 498 s each on one shared H100.", "turning groups about their bonds, with no energies: 4 s on 4 vCPUs (AMD EPYC).", "r²SCAN+rVV10 search for saddles and their ends in our DFT code, with the learned potential PET-MAD choosing the steps (169 atoms): 1,381 s on 16 vCPUs (AMD EPYC).", "rev-vdW-DF2 single point of a molecule in our DFT code, with a search for lower electronic states, 2 runs (4 to 6 atoms): 11 to 19 s each on 8 vCPUs (AMD EPYC, AMD EPYC 9755).", "RPBE single point of a molecule in our DFT code, with a search for lower electronic states, 2 runs (4 to 6 atoms): 7 to 11 s each on 8 vCPUs (AMD EPYC, AMD EPYC 9755).", "HSE06-D3(BJ) single point of a molecule in our DFT code, with a search for lower electronic states, 2 runs (4 to 6 atoms): 15 to 22 s each on 8 vCPUs (AMD EPYC, AMD EPYC 9755).", "ωB97M-V single point of a molecule in our DFT code, with a search for lower electronic states, 2 runs (4 to 6 atoms): 38 to 151 s each on 8 vCPUs (AMD EPYC, Intel Xeon).", "rev-vdW-DF2 single point in our DFT code, with a search for lower electronic states (161 atoms): 40 s on 16 vCPUs (AMD EPYC).", "RPBE single point in our DFT code, with a search for lower electronic states (161 atoms): 29 s on 16 vCPUs (AMD EPYC).", "HSE06-D3(BJ) single point in our DFT code, with a search for lower electronic states (161 atoms): 15 s on one H100.", "ωB97M-V single point in our DFT code, with a search for lower electronic states (161 atoms): 33 s on one H100.", "rev-vdW-DF2 single points on 4 structures in our DFT code, with a search for lower electronic states (169 atoms): 266 s on 16 vCPUs (AMD EPYC).", "RPBE single points on 4 structures in our DFT code, with a search for lower electronic states (169 atoms): 276 s on 16 vCPUs (Intel Xeon).", "HSE06-D3(BJ) single points on 4 structures in our DFT code, with a search for lower electronic states (169 atoms): 58 s on one H100.", "ωB97M-V single points on 4 structures in our DFT code, with a search for lower electronic states (169 atoms): 127 s on one H100.", "r²SCAN+rVV10 force constants by finite differences in our DFT code, 5 runs (161 to 169 atoms): 359 to 809 s each on 16 vCPUs (AMD EPYC, Intel Xeon).", "r²SCAN+rVV10 force constants by finite differences in our DFT code, 2 runs (4 to 6 atoms): 47 to 107 s each on 8 vCPUs (AMD EPYC, AMD EPYC 9755).", "single points of a molecule or a capped cluster in HSE06-D3(BJ), ωB97M-V, r²SCAN+rVV10, in a triple-zeta basis, in our DFT code, 7 runs (4 to 14 atoms): 4 to 22 s each on 8 vCPUs (AMD EPYC, AMD EPYC 9755, Intel Xeon).", "CCSD(T) of a molecule or a capped cluster in a triple-zeta basis, with MP2 in a quadruple-zeta one, in our DFT code, 4 runs (4 to 8 atoms): 5 to 38 s each on 8 vCPUs (AMD EPYC, AMD EPYC 9755, Intel Xeon).", "CCSD(T) of a molecule or a capped cluster in a triple-zeta basis, with MP2 in a quadruple-zeta one, in our DFT code, 3 runs (14 atoms): 26 to 106 s each on 16 vCPUs (Intel Xeon)."]}